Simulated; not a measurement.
{"formula": "Mg3TiPd4", "space_group": "P4/mmm", "property": "orbital make-up of the electronic states", "method": {"name": "r²SCAN, with Löwdin's projections of the states", "program": "our DFT code", "known_error": "In our tests on 61 crystals, our DFT code and VASP agreed within 0.05 eV on a centre and 1 point on a share nine times in ten, but another choice of orbitals often changes a share by 10 to 60% of itself, and typically moves a centre by 0.1 eV, or by 0.3 for an early metal's d and 0.7 for a metal's p."}, "notes": ["Our DFT code projects the states on free atoms' orbitals, made orthogonal by Löwdin's method, and our own script averages over energy, so counts and shares are approximate.", "A shell's centre is the mean energy of the middle 80% of its filled states, over all its element's atoms, and its marks are the means around their 10% and 90% points. Its count includes its share of the bonds, so a formally empty shell has one too.", "Energies are from the Fermi level, and states are counted down to −12 eV, or −17 for Ti 3d. A shell may have gaps between its marks, so its centre is a mean and needn't be a level. Weight in a distant band can pull a mark far out, and the centre too.", "Densities of states are of both spins, and are converged to about 5%, except beside narrow peaks and in dips. Those at the Fermi level are averaged over about 0.1 eV, so beside a steep edge they take in its tail."], "caution": "Some of these results are doubtful; see the notes after them.", "structure": {"cell": {"a": 3.127, "c": 12.975}, "sites": [["Mg", "1a", 0, 0, 0], ["Mg", "2g", 0, 0, 0.2496], ["Ti", "1b", 0, 0, 0.5], ["Pd", "2h", 0.5, 0.5, 0.1254], ["Pd", "2h", 0.5, 0.5, 0.3839]], "relaxed_in": "r²SCAN", "starting_structure": "a calculated one from the Alexandria database"}, "values": {"filled_shells": {"Ti 3d": {"electrons_per_atom": 2.8, "centre_eV": -2.52, "lower_mark_eV": -5.0, "upper_mark_eV": -0.2}, "Pd 4d": {"electrons_per_atom": 9.5, "centre_eV": -3.5, "lower_mark_eV": -4.8, "upper_mark_eV": -2.2}}, "states_at_the_fermi_level_per_eV_per_atom": 0.6, "mean_states_per_eV_per_atom_in_ranges_from_the_fermi_level": {"−1.5 to 0 eV": 0.36, "−0.3 to 0 eV": 0.54, "0 to 0.3 eV": 0.6, "0 to 1.5 eV": 0.67}, "shares_at_the_fermi_level_percent": {"Ti 3d": 35, "Pd 4d": 22, "the rest": 43}, "states_at_the_fermi_level_per_eV_per_atom_of_its_element": {"Ti 3d": 1.67, "Pd 4d": 0.26}}, "ground_state": {"method": "r²SCAN", "program": "our DFT code", "energy_above_hull_meV_per_atom": 7, "magnetic_order": "none"}, "notes_on_the_results": {"notes": ["Within 1.5 eV of the Fermi level the density of states, per eV and atom and averaged over about 0.1 eV, is highest (0.85) at +0.45 eV. Within 1.5 eV of the Fermi level it is lowest (0.24) at −0.95 eV.", "The rest of the states lies in shells that aren't named, such as most elements' outer s, or in no orbital, as between the atoms. At the Fermi level it is so large that the named shells are a poor description. Most metals' empty p shells aren't projected on, so their neighbours' counts and shares take in part of that weight."]}, "run_times": {"this_property": ["Our DFT code, r²SCAN single point with density of states (8 atoms, 363 k-points, 2,205-point k-mesh for the density of states): 35 s on 4 vCPUs (AMD EPYC)."]}}